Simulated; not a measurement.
{"formula": "RbGd2CuSeS3", "space_group": "Cmcm", "property": "band gap", "method": {"name": "HSE06, without phonons or spin–orbit coupling", "program": "dft", "known_error": "In our tests on 80 compounds of Cu or Ag, HSE06 missed the measured gap by 0.35 eV on average, and was usually too narrow."}, "notes": ["HSE06 with spin–orbit coupling isn't set up here for magnets.", "Coordinates of k are in the reciprocal axes of the conventional cell.", "The remaining notes are on the crystal's structure and ground state.", "r²SCAN can choose the wrong magnetic order, or give one to a crystal that really has none."], "values": {"band_gap_eV": 1.73, "gap_type": "indirect", "valence_top_at": "Γ", "conduction_bottom_at": "zone-boundary point k = (0, 1, 0)", "least_direct_gap_eV": 1.84, "least_direct_gap_at": "zone-boundary point k = (0, 1, 0)", "band_gap_with_spin_orbit_eV": null}, "structure": {"cell": {"a": 4.051, "b": 13.959, "c": 13.97}, "sites": [["Rb", "4c", 0, 0.1156, 0.25], ["Gd", "8f", 0, 0.366, 0.0576], ["Cu", "4c", 0, 0.8321, 0.25], ["Se", "4c", 0, 0.4308, 0.25], ["S", "4a", 0, 0, 0], ["S", "8f", 0, 0.257, 0.6091]], "relaxed_in": "r²SCAN", "starting_structure": "a calculated one from the Open Quantum Materials Database"}, "ground_state": {"method": "r²SCAN", "program": "dft", "energy_above_hull_meV_per_atom": 5, "band_gap_eV": 1.1, "magnetic_order": "antiferromagnetic"}, "run_times": {"this_property": ["HSE06 single point with band energies (16 atoms, 24 k-points, bands at 2 k-points, spin-polarised): 94 s on 16 vCPUs (Intel Xeon)."]}}